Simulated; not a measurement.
{"formula": "ScAuSi", "space_group": "P-6m2", "property": "surface energy and work function", "of": {"face": "(1 0 -1 1)", "terminations": ["Si, with Sc at 0.12 Å beneath it as cut", "Au, with Sc at 0.15 Å beneath it as cut"]}, "method": {"name": "r²SCAN on a slab", "program": "dft", "known_error": "In our r²SCAN tests, work functions were 0.2 eV too low on average and up to 0.7 (37 faces of 16 crystals), and five elements' mean surface energies within 21% of measurement; compounds' are untested."}, "notes": ["The surface stress is rough: in our test on one face of a metal, it went from 0.8 to 1.9 N/m with the mesh and the thickness.", "The cut breaks 15.2 Sc–Au (2.85 to 3.13 Å), 15.2 Sc–Si (2.81 to 3.17 Å), 9.1 Au–Si (2.50 Å) and 3.0 Sc–Sc (3.43 Å) bonds per nm², for the two new faces together.", "The slab's two sides differ, so its energy and stress are their means, and any pair of numbers is in the order of the terminations.", "The slab is bare and stoichiometric. A learned potential (PET-OMat) chose its cut and starting positions, from which r²SCAN relaxed it, with its middle held. A reconstruction may have been missed, and no other thickness was tried.", "The values leave out spin–orbit coupling."], "structure": {"cell": {"a": 4.222, "c": 6.87}, "sites": [["Sc", "1a", 0, 0, 0], ["Sc", "1b", 0, 0, 0.5], ["Au", "2h", "1/3", "2/3", 0.2146], ["Si", "2i", "2/3", "1/3", 0.296]], "relaxed_in": "r²SCAN", "starting_structure": "a measured one from the Crystallography Open Database", "slab": {"atoms": 30, "thickness_A": 16.1, "surface_cell": {"a": 4.22, "b": 8.06, "gamma": 74.8}}}, "values": {"mean_surface_energy_J_per_m2": 1.54, "work_function_eV": [3.88, 3.83], "mean_tensile_surface_stress_averaged_over_directions_N_per_m": 0.9, "outer_atoms_move_out_from_slab_middle_A": [{"Si": -0.01}, {"Au": -0.19}]}, "ground_state": {"method": "r²SCAN", "program": "dft", "energy_above_hull_meV_per_atom": 0, "magnetic_order": "none"}, "notes_on_the_results": {"notes": ["Another cut of this face gives 1.57 J/m², as the mean of its two sides.", "The remaining notes are on the crystal's structure and ground state.", "Spin–orbit coupling takes the ground state's density of states at the Fermi level from 0.12 to 0.15 per eV per atom."]}, "run_times": {"this_property": ["The learned potential PET-OMat, first guess at the structure, which DFT may not use (6 atoms): 7 s on 4 vCPUs (Intel Xeon).", "The learned potential PET-OMat, screening and relaxations of candidate slabs, 4 runs (at most 112 atoms): from 32 s (1 face) to 3.6 min (12 faces) on 16 vCPUs (AMD EPYC), summing to 6.0 min.", "r²SCAN relaxation in a fixed cell, 5 runs (cell with vacuum): from 11 s (12 atoms, 81 k-points, 5 steps) to 4.2 min (60 atoms, 25 k-points, 7 steps) on 16 vCPUs (AMD EPYC), summing to 7.4 min.", "r²SCAN single point, 4 runs: from 25 s (12 atoms, 169 k-points, cell with vacuum) to 1.9 min (6 atoms, 1,911 k-points) on 4 vCPUs (AMD EPYC), summing to 4.1 min.", "r²SCAN single point, 5 runs: from 33 s (24 atoms, 104 k-points, cell with vacuum) to 4.4 min (60 atoms, 49 k-points, cell with vacuum) on 16 vCPUs (AMD EPYC), summing to 8.4 min.", "Together these used 6.1 vCPU-hours.", "These runs were for 5 cuts of its faces together."]}}